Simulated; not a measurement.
{"material": "amorphous SiO₂/largely crystalline HfO₂ with an oxide layer of 75% La and 25% Tc", "family": "dipole layers between amorphous silica and largely crystalline hafnia", "design": {"dopant": "La", "codopant": "Tc", "share": 25}, "added_cations_1e14_per_cm2": {"La": 5.44, "Tc": 1.81}, "method": "Learned potentials made this structure. NEP89 quenched the two films, and PET-MAD relaxed them, and then, with every mass set to 25 u, melted the middle of the stack at 5000 K, held it at 3200 K for 4.5 ps, cooled it to 1400 K in 9 ps and then to 100 K, and relaxed it. r²SCAN at 500 eV (PAW, Γ point, dipole correction) then relaxed it for up to 12 steps, towards 0.12 eV/Å. Atoms tagged 0 stayed where the potentials put them, and those tagged 2 moved as one body. The undoped stacks' and crystalline oxides' values were calculated beforehand in the DFT code, with the same PAW files. A threshold shift is the vacuum step of a blank, which is the same stack with a layer of HfO₂, less this stack's. In trials with Tc alone, no chain of bonds joined the silica to the hafnia in 8 of 11 cells. The shift of such a cell is that of two separate faces with the oxide between them, and not of a bonded gate stack.", "check_against_measurements": "This method missed its check: for six elements, differences between mean shifts were 0.32 V off, where 0.25 was allowed and predicting no change gives 0.44. That supports a large change's direction, and not its size. The other quantities are unchecked. No measured shift was compared for Tc.", "limits": "There is no silicon channel, gate metal or fixed charge, and the layer was put at the interface by hand. The potentials have no explicit long-range electrostatics. PET-MAD's energies favour large dipoles more than r²SCAN's do, so it probably exaggerates differences between layers. The slab's free faces can set its gap. The melt's height is fixed by an assumed volume for each oxide, which the added thickness mostly repeats.", "note": "This is one small glass. Its step scatters from glass to glass by 0.6 to 1.2 V, depending on the layer, so only the mean of many is a prediction. A state's shares are as the DFT code divides it among the atoms, and another division would give other shares.", "zero_of_the_shifts": "The blank only adds HfO₂ to HfO₂, which should shift nothing, yet its vacuum step lies 0.26 ± 0.05 V from that of the stack with no layer, for an unknown cause. So the zero of these shifts is unsure by about that much, and those from the blank were mostly more negative than the measured ones.", "threshold_shift_of_all_cells_V": {"mean": -0.511, "standard_error": 0.071, "cells": 113, "mean_from_the_stack_with_no_layer": -0.247}, "r2SCAN": {"vacuum_step_hafnia_less_silica_eV": 0.542, "slab_gap_eV": 1.585, "highest_filled_state_shares": {"O": 0.95, "Si": 0.0, "Hf": 0.05, "La": 0.0, "Tc": 0.0}, "lowest_empty_state_shares": {"O": 0.47, "Si": 0.0, "Hf": 0.01, "La": 0.02, "Tc": 0.49}, "threshold_shift_V": -2.062, "largest_force_left_eV_per_angstrom": 0.206, "dopants": {"La": {"effective_coordination_number": 4.53, "oxygen_bond_angstrom": 2.336, "share_of_its_oxygens_on_Si": 0.09, "share_of_its_oxygens_on_Hf": 0.7}, "Tc": {"effective_coordination_number": 4.19, "oxygen_bond_angstrom": 1.743, "share_of_its_oxygens_on_Si": 0.0, "share_of_its_oxygens_on_Hf": 0.44}}, "Si_O_Si_bridges": 47, "oxygens_on_one_Si": 2, "O_O_bonds": 0}, "structure_from_the_learned_potentials": {"cell_angstrom": [10.5, 10.5, 31.0], "elements": "O Si O Si O O O Si O O Si Si O O Si Si O Si O Si O O O O O O Si O O Si Si O Si O O O O O O O O O Si O Si Si Si Si O O O O O O O O Si Si O O O O Si Si O O Si O O O O Si O O Hf O Hf O O O O O O O Hf Hf O Hf O O O O O O O O O O O Hf O Hf O O O Hf Hf O Hf O Hf O O O O Hf O O O O O Hf Hf Hf O Hf O Hf O O O O O Hf Hf O Hf Hf Hf O Hf O Hf O O O O O La O La O O O O O O O O La O La La O Tc O Tc La", "tags": "100110101110011100010110001110011100100000011001011110001000101100111110121121111111111222122111222222212111222122212121222111112221211222211122111111111111111111111111", "positions_angstrom": [[6.059, 0.978, 12.602], [8.084, 5.656, 6.909], [2.458, 1.23, 8.106], [0.808, 1.61, 12.116], [4.063, 6.046, 10.212], [4.621, 7.228, 5.814], [2.568, 3.158, 10.14], [8.967, 0.831, 7.494], [4.008, 7.269, 12.509], [5.767, 8.007, 10.648], [3.049, 3.394, 11.67], [7.81, 8.662, 7.111], [7.625, 8.585, 8.744], [8.517, 6.65, 11.073], [3.14, 6.345, 11.499], [6.564, 9.145, 9.824], [8.011, 5.58, 8.538], [2.859, 3.557, 6.076], [8.404, 7.239, 6.582], [8.049, 6.214, 12.609], [5.014, 1.647, 7.552], [0.148, 8.493, 13.534], [9.983, 2.556, 12.083], [6.356, 9.006, 6.479], [0.539, 3.223, 8.274], [4.599, 8.04, 8.278], [5.95, 2.281, 11.619], [9.271, 4.271, 10.256], [8.503, 6.934, 13.935], [5.016, 5.669, 6.228], [3.93, 6.607, 8.704], [7.344, 9.987, 10.966], [1.23, 7.392, 9.519], [2.717, 4.927, 12.171], [9.648, 1.973, 6.545], [4.716, 5.544, 7.806], [1.083, 0.918, 10.664], [10.43, 6.488, 9.262], [6.643, 5.344, 6.144], [5.637, 10.237, 9.068], [2.336, 6.854, 8.462], [2.965, 3.714, 7.688], [6.07, 1.26, 8.699], [7.385, 2.99, 11.798], [5.576, 7.602, 12.213], [10.417, 3.417, 6.755], [4.815, 8.59, 6.748], [9.964, 9.742, 12.889], [9.85, 0.458, 8.788], [9.878, 9.645, 11.25], [8.422, 10.241, 13.338], [2.109, 2.44, 12.579], [1.778, 7.101, 11.048], [3.967, 4.629, 5.481], [7.546, 1.38, 8.052], [0.984, 8.976, 9.353], [7.006, 10.144, 12.541], [3.644, 0.997, 6.963], [3.87, 9.921, 6.533], [9.304, 4.615, 6.524], [4.61, 3.11, 11.994], [1.226, 3.705, 5.773], [9.042, 5.811, 9.764], [8.858, 3.602, 11.646], [8.76, 9.914, 6.706], [3.258, 1.998, 5.717], [0.172, 10.236, 9.972], [6.145, 8.865, 13.058], [5.845, 2.111, 10.026], [6.411, 6.248, 12.548], [3.286, 2.432, 19.881], [2.073, 2.758, 8.64], [1.484, 5.993, 16.245], [3.282, 9.119, 23.697], [0.146, 4.703, 17.16], [1.451, 8.292, 17.872], [1.53, 8.005, 23.982], [4.992, 7.753, 21.812], [1.605, 7.764, 21.809], [6.442, 4.996, 19.707], [5.015, 10.476, 21.615], [8.442, 7.744, 21.845], [5.016, 2.459, 21.897], [1.569, 5.244, 21.651], [3.255, 1.066, 21.382], [3.323, 6.366, 21.427], [6.705, 7.66, 19.867], [10.281, 0.092, 25.085], [8.53, 4.189, 25.511], [5.028, 4.189, 25.519], [8.743, 10.466, 21.256], [8.532, 1.383, 25.46], [1.533, 9.443, 25.509], [3.41, 5.009, 19.797], [8.574, 5.28, 21.295], [0.134, 2.402, 19.804], [10.28, 9.119, 23.696], [8.529, 9.441, 25.511], [5.03, 6.632, 25.461], [3.282, 5.339, 25.087], [10.278, 1.342, 23.5], [3.282, 0.088, 25.088], [1.527, 6.633, 25.454], [8.53, 2.425, 21.804], [1.526, 1.385, 25.458], [10.299, 1.261, 21.416], [10.301, 6.342, 21.306], [4.44, 9.274, 15.227], [6.781, 0.09, 25.087], [3.283, 3.869, 23.696], [8.529, 2.754, 23.985], [1.42, 10.476, 21.469], [6.776, 3.87, 23.698], [3.282, 1.342, 23.505], [5.031, 9.44, 25.514], [1.65, 3.848, 20.153], [6.775, 6.593, 23.505], [5.134, 6.146, 16.64], [6.778, 9.121, 23.695], [1.586, 2.52, 21.88], [10.28, 6.591, 23.501], [8.529, 8.004, 23.985], [6.779, 5.338, 25.089], [1.602, 8.956, 20.084], [5.017, 5.172, 21.782], [8.353, 8.857, 20.109], [8.792, 5.304, 17.669], [5.031, 9.043, 20.156], [1.533, 4.191, 25.511], [3.282, 6.592, 23.504], [5.034, 1.383, 25.464], [6.736, 10.159, 19.841], [8.532, 6.63, 25.455], [5.005, 3.721, 20.314], [6.768, 6.267, 21.344], [10.282, 3.867, 23.696], [5.03, 8.002, 23.986], [1.532, 2.753, 23.984], [10.281, 5.339, 25.084], [10.018, 7.681, 16.191], [6.816, 1.113, 21.323], [4.973, 9.043, 17.916], [5.03, 2.752, 23.988], [6.779, 1.344, 23.503], [7.192, 3.869, 15.487], [6.417, 0.397, 16.263], [10.071, 4.507, 15.212], [0.174, 5.153, 19.539], [3.312, 6.302, 17.664], [10.237, 7.882, 19.989], [8.77, 2.609, 15.172], [0.16, 10.304, 16.282], [3.275, 10.185, 19.785], [3.7, 0.872, 16.871], [8.758, 8.981, 18.014], [6.517, 2.376, 19.809], [9.976, 2.716, 17.144], [3.307, 7.646, 19.799], [0.352, 10.234, 18.974], [1.396, 1.512, 17.853], [8.811, 4.76, 12.772], [8.458, 3.782, 19.452], [7.264, 6.004, 16.101], [0.415, 0.542, 13.248], [4.909, 10.17, 16.573], [1.819, 3.795, 17.993], [10.383, 8.954, 17.308], [0.435, 6.366, 14.224]]}, "structure_after_r2SCAN": {"cell_angstrom": [10.5, 10.5, 31.0], "elements": "O Si O Si O O O Si O O Si Si O O Si Si O Si O Si O O O O O O Si O O Si Si O Si O O O O O O O O O Si O Si Si Si Si O O O O O O O O Si Si O O O O Si Si O O Si O O O O Si O O Hf O Hf O O O O O O O Hf Hf O Hf O O O O O O O O O O O Hf O Hf O O O Hf Hf O Hf O Hf O O O O Hf O O O O O Hf Hf Hf O Hf O Hf O O O O O Hf Hf O Hf Hf Hf O Hf O Hf O O O O O La O La O O O O O O O O La O La La O Tc O Tc La", "tags": "100110101110011100010110001110011100100000011001011110001000101100111110121121111111111222122111222222212111222122212121222111112221211222211122111111111111111111111111", "positions_angstrom": [[6.119, 1.044, 12.592], [8.084, 5.656, 6.909], [2.458, 1.23, 8.106], [0.756, 1.636, 12.098], [4.074, 6.049, 10.206], [4.621, 7.228, 5.814], [2.56, 3.168, 10.131], [8.967, 0.831, 7.494], [4.034, 7.277, 12.499], [5.782, 8.014, 10.652], [3.023, 3.413, 11.668], [7.81, 8.662, 7.111], [7.625, 8.585, 8.744], [8.522, 6.682, 11.076], [3.159, 6.362, 11.498], [6.575, 9.156, 9.838], [8.011, 5.58, 8.538], [2.859, 3.557, 6.076], [8.404, 7.239, 6.582], [8.107, 6.274, 12.648], [5.014, 1.647, 7.552], [0.188, 8.534, 13.543], [9.893, 2.532, 12.084], [6.356, 9.006, 6.479], [0.539, 3.223, 8.274], [4.599, 8.04, 8.278], [5.949, 2.331, 11.613], [9.288, 4.299, 10.277], [8.553, 6.976, 13.981], [5.016, 5.669, 6.228], [3.93, 6.607, 8.704], [7.353, 10.003, 10.974], [1.231, 7.39, 9.525], [2.729, 4.946, 12.158], [9.648, 1.973, 6.545], [4.716, 5.544, 7.806], [1.061, 0.946, 10.651], [10.43, 6.488, 9.262], [6.643, 5.344, 6.144], [5.637, 10.237, 9.068], [2.336, 6.854, 8.462], [2.965, 3.714, 7.688], [6.07, 1.26, 8.699], [7.316, 3.154, 11.751], [5.602, 7.632, 12.23], [10.417, 3.417, 6.755], [4.815, 8.59, 6.748], [9.973, 9.753, 12.899], [9.85, 0.458, 8.788], [9.886, 9.65, 11.256], [8.438, 10.257, 13.341], [2.033, 2.497, 12.562], [1.804, 7.119, 11.038], [3.967, 4.629, 5.481], [7.546, 1.38, 8.052], [0.984, 8.976, 9.353], [7.015, 10.184, 12.555], [3.644, 0.997, 6.963], [3.87, 9.921, 6.533], [9.304, 4.615, 6.524], [4.57, 3.089, 11.986], [1.226, 3.705, 5.773], [9.038, 5.829, 9.779], [8.83, 3.661, 11.672], [8.76, 9.914, 6.706], [3.258, 1.998, 5.717], [0.17, 10.236, 9.976], [6.103, 8.934, 13.056], [5.848, 2.115, 10.02], [6.463, 6.303, 12.576], [3.448, 2.439, 20.022], [2.073, 2.758, 8.64], [1.617, 5.937, 16.396], [3.462, 9.144, 23.86], [0.338, 4.586, 17.266], [1.684, 8.33, 17.995], [1.71, 8.03, 24.146], [5.177, 7.777, 21.966], [1.771, 7.803, 21.956], [6.628, 5.026, 19.928], [5.18, 10.484, 21.771], [8.645, 7.798, 21.989], [5.175, 2.472, 22.057], [1.732, 5.284, 21.813], [3.435, 1.083, 21.543], [3.497, 6.386, 21.602], [6.894, 7.687, 20.022], [10.461, 0.117, 25.248], [8.709, 4.215, 25.674], [5.208, 4.214, 25.682], [8.935, 10.511, 21.357], [8.712, 1.409, 25.623], [1.712, 9.469, 25.672], [3.584, 5.024, 19.992], [8.753, 5.334, 21.519], [0.317, 2.406, 19.925], [10.46, 9.145, 23.859], [8.709, 9.467, 25.674], [5.21, 6.658, 25.625], [3.462, 5.364, 25.25], [10.457, 1.368, 23.664], [3.462, 0.114, 25.251], [1.707, 6.659, 25.617], [8.712, 2.446, 21.963], [1.706, 1.41, 25.621], [10.484, 1.296, 21.583], [10.474, 6.401, 21.467], [4.064, 8.533, 15.478], [6.96, 0.115, 25.251], [3.463, 3.895, 23.86], [8.709, 2.779, 24.148], [1.595, 10.505, 21.577], [6.956, 3.896, 23.861], [3.462, 1.368, 23.668], [5.211, 9.466, 25.678], [1.803, 3.887, 20.326], [6.955, 6.618, 23.669], [5.328, 5.834, 16.778], [6.958, 9.146, 23.858], [1.758, 2.555, 22.031], [10.46, 6.617, 23.664], [8.709, 8.03, 24.148], [6.959, 5.364, 25.252], [1.806, 8.954, 20.221], [5.186, 5.193, 21.975], [8.526, 8.897, 20.24], [8.921, 4.972, 17.746], [5.206, 9.051, 20.316], [1.713, 4.217, 25.674], [3.462, 6.618, 23.667], [5.214, 1.409, 25.627], [6.89, 10.177, 19.993], [8.712, 6.656, 25.618], [5.181, 3.755, 20.503], [6.937, 6.313, 21.528], [10.461, 3.893, 23.859], [5.21, 8.028, 24.15], [1.712, 2.779, 24.147], [10.461, 5.365, 25.248], [10.117, 7.678, 16.471], [6.986, 1.122, 21.485], [5.075, 8.862, 18.024], [5.209, 2.778, 24.151], [6.959, 1.37, 23.667], [7.43, 3.446, 15.43], [6.251, -0.278, 15.85], [10.118, 4.557, 15.308], [0.303, 5.164, 19.708], [3.504, 6.221, 17.792], [10.418, 7.914, 20.085], [9.173, 2.406, 15.168], [0.426, 10.282, 16.378], [3.465, 10.215, 19.906], [3.718, 0.503, 16.74], [8.974, 9.226, 18.181], [6.68, 2.39, 19.992], [10.528, 2.577, 17.004], [3.488, 7.654, 19.96], [0.602, 10.243, 19.064], [1.81, 1.497, 18.058], [8.852, 4.811, 12.792], [8.634, 3.802, 19.758], [7.417, 5.575, 16.114], [0.404, 0.576, 13.248], [4.794, 9.671, 16.508], [2.048, 3.86, 18.182], [10.598, 9.015, 17.486], [0.497, 6.472, 14.478]]}, "run_times": ["melt and quench of 2 cells with the learned potential PET-MAD, 64 runs (168 atoms): 2,134 to 11,784 s each on 4 vCPUs (AMD EPYC, Intel Xeon).", "r²SCAN relaxation, 128 runs (168 atoms): 155 to 1,141 s each on 16 vCPUs (AMD EPYC, Intel Xeon).", "HSE06 single point, 4 runs (168 atoms): 984 to 2,833 s each on 16 vCPUs (AMD EPYC, Intel Xeon)."]}